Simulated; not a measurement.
{"formula": "ErCoSn", "space_group": "Pnma", "property": "magnetic moments under pressure", "method": {"name": "r²SCAN, from cells of slightly less and more volume with the shape and atoms relaxed, at 0 K", "program": "our DFT code", "known_error": "In our tests of r²SCAN on three strongly magnetic metals, the net moment's fall with pressure was within 12% of the measured one in two of them, but three times too small in YFe₂, and in 29 crystals whose d ln m/d ln V was 1 or more, another meta-GGA found no magnetic order in half, and typically differed by a factor of two in the rest; none of those tests used our PAW files with 4f in the core."}, "notes": ["The values leave out spin–orbit coupling.", "The remaining notes are on the crystal's structure and ground state.", "Er is calculated as trivalent, with its 4f electrons held in the core, so their moment and levels are left out. Its PAW file is pslibrary's, regenerated with an added f projector that was set by agreement with VASP.", "r²SCAN puts the magnetic metals Cr, Fe and Co too low in energy beside many of their compounds, so one that has been made can seem unstable, most of all where that element is among its competing phases.", "A non-collinear magnetic order, of which none was calculated, may be lower.", "The ground state's values with spin–orbit coupling are our DFT code's without it, plus the changes that VASP finds in r²SCAN, since our DFT code can't add it with our PAW files that hold 4f electrons in the core.", "r²SCAN can give a metal moments that are too large, or that the real one lacks, and can choose the wrong order."], "caution": "The crystal's structure or ground state is in some doubt; see the notes after the results.", "values": {"log_moment_slope_with_log_volume": 1.31, "hydrostatic_bulk_modulus_GPa": 78.6}, "structure": {"cell": {"a": 7.245, "b": 4.557, "c": 7.416}, "sites": [["Er", "4c", 0.023, 0.25, 0.2136], ["Co", "4c", 0.3422, 0.25, 0.9342], ["Sn", "4c", 0.2107, 0.25, 0.6024]], "relaxed_in": "r²SCAN", "starting_structure": "a calculated one from the Materials Project"}, "ground_state": {"method": "r²SCAN", "program": "our DFT code", "energy_above_hull_meV_per_atom": 27, "magnetic_order_without_4f_moments": "antiferromagnetic"}, "notes_on_the_results": {"notes": ["With 2% less and more volume (steps of 0.02 in ln V), and the shape and atoms relaxed, in the same magnetic order, the pressure changes by +1.62 and −1.53 GPa, which is a bulk modulus of 78.6 GPa. Each 1% of volume changes a by 0.37%, b by 0.23% and c by 0.40%.", "The integral of the spin density's size, which is 0.64 μB per atom, changes by −2.85% when squeezed and by +2.41% when stretched, so d ln m/d ln V is 1.31.", "The remaining notes are on the crystal's structure and ground state.", "Learned potentials relaxed some other structures of this formula and put them higher, and DFT didn't calculate them, so one may still be lower."]}, "run_times": {"this_property": ["Our DFT code, r²SCAN relaxation in a fixed cell, 8 runs (12 atoms, 350 k-points, spin-polarised): from 44 s (2 steps) to 86 s (4 steps) on 16 vCPUs (AMD EPYC), summing to 8.5 min."]}}